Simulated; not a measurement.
{"formula": "PdB2O4", "space_group": "I-42d", "property": "a calculation that gave no result", "of": {"calculation": "the study of a defect in DD-RSH-CAM", "settings": {"put": "Er", "on": "Pd"}}, "method": {"name": "the study of a defect in DD-RSH-CAM, for the crystal as relaxed in r²SCAN", "program": "VASP 6.6.1"}, "notes": ["The remaining notes are on the crystal's structure and ground state.", "In our tests on compounds of Rh, Ir, Pd, Pt or Au with oxygen or a halogen, the gap in r²SCAN was typically 30 to 50% narrower than HSE06's, which may itself be too wide."], "structure": {"cell": {"a": 11.685, "c": 5.709}, "sites": [["Pd", "4a", 0, 0, 0], ["Pd", "8d", 0.4196, 0.25, 0.125], ["B", "8d", 0.9992, 0.25, 0.125], ["B", "16e", 0.1483, 0.6846, 0.4465], ["O", "8d", 0.2487, 0.25, 0.125], ["O", "8d", 0.5893, 0.25, 0.125], ["O", "16e", 0.0698, 0.6625, 0.248], ["O", "16e", 0.0736, 0.1872, 0.2913]], "relaxed_in": "r²SCAN", "starting_structure": "a measured one from the Crystallography Open Database"}, "ground_state": {"method": "r²SCAN", "program": "our DFT code", "energy_above_hull_meV_per_atom": 0, "magnetic_order": "none"}, "notes_on_the_results": {"notes": ["Not enough of the hybrid's runs finished soundly to give an energy."]}, "run_times": {"this_calculation": ["Our DFT code, r²SCAN DFPT permittivity and Born charges with their ground state (42 atoms, 81 k-points, further k-points of its own for the field's response): 57 s on 16 vCPUs (AMD EPYC).", "Our DFT code, RPA@r²SCAN dielectric matrix at one q-point with its ground state (42 atoms, 3 k-points, 1,626 empty bands, 150 eV screening cutoff): 2.1 min on 16 vCPUs (Intel Xeon).", "Our DFT code, DD-RSH-CAM single point (42 atoms, 45 k-points): 4.3 min on 16 vCPUs (Intel Xeon).", "Our DFT code, DD-RSH-CAM's screened stand-in single point with band energies (42 atoms, 45 k-points, bands at 2 k-points): 6.2 min on 16 vCPUs (Intel Xeon).", "Our DFT code, r²SCAN single point (42 atoms, 24 k-points): 22 s on 4 vCPUs (Intel Xeon).", "Our DFT code, HSE06 single point with band energies (42 atoms, 45 k-points, bands at 2 k-points): 4.4 min on 16 vCPUs (Intel Xeon).", "Our DFT code, r²SCAN single point with band energies (42 atoms, 45 k-points, bands at 4 k-points): 27 s on 4 vCPUs (Intel Xeon).", "Our DFT code, r²SCAN DFPT Γ-point phonons, permittivity and Born charges with their ground state (42 atoms, 81 k-points, further k-points of its own for the field's response): 5.7 min on 16 vCPUs (AMD EPYC).", "pydefect, finite-size charge corrections, 12 runs: 1 to 4 s each on 4 vCPUs, summing to 29 s."]}}